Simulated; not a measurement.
{"formula": "Ti12In3Sn", "space_group": "Pmmm", "property": "electric field gradients and quadrupole couplings", "method": {"name": "r²SCAN", "program": "dft", "known_error": "In our tests on 74 crystals, none a known magnet or with a U, 83 quadrupole couplings lay typically 10% from the measured ones, but small ones can be far off, and in four salts with nearly degenerate d orbitals Fe's Mössbauer splittings were mostly 1.6 to 3 times too large."}, "notes": ["The gradients are for atoms at rest. Vzz is the tensor's principal value of largest size. A coupling is the size of eQVzz/h, for the isotope's tabulated quadrupole moment Q (Stone, IAEA, INDC(NDS)-0833, 2021). A site's number counts its element's sites in the structure's order.", "Spin–orbit coupling is left out, which can move the gradients at and beside In and Sn. In our tests it moved some heavy elements' by next to nothing, and Bi's in Bi₂Se₃ by over half.", "The gradients are those of the magnetic state, whose order, uneven filling of the orbitals or slight distortion can give a site a gradient or an asymmetry that the structure's symmetry forbids. Where it makes a site's atoms differ, the largest is given. An NQR line leaves out the hyperfine field of that order, which would split it.", "The remaining notes are on the crystal's structure and ground state.", "r²SCAN can give a metal moments that are too large, or that the real one lacks, and can choose the wrong order."], "caution": "Some of these results are doubtful; see the notes after them.", "values": {"sites": {"Ti1": {"Vzz_1e21_V_per_m2": 0.27, "asymmetry": 0.46, "isotope": "49Ti", "quadrupole_coupling_size_MHz": 1.61, "highest_NQR_line_MHz": 0.338}, "Ti2": {"Vzz_1e21_V_per_m2": 0.66, "asymmetry": 0.37, "isotope": "49Ti", "quadrupole_coupling_size_MHz": 3.96, "highest_NQR_line_MHz": 0.836}, "Ti3": {"Vzz_1e21_V_per_m2": 0.25, "asymmetry": 0.55, "isotope": "49Ti", "quadrupole_coupling_size_MHz": 1.48, "highest_NQR_line_MHz": 0.308}, "Ti4": {"Vzz_1e21_V_per_m2": 0.52, "asymmetry": 0.75, "isotope": "49Ti", "quadrupole_coupling_size_MHz": 3.11, "highest_NQR_line_MHz": 0.628}, "Ti5": {"Vzz_1e21_V_per_m2": 0.44, "asymmetry": 0.43, "isotope": "49Ti", "quadrupole_coupling_size_MHz": 2.6, "highest_NQR_line_MHz": 0.546}, "In1": {"Vzz_1e21_V_per_m2": 0.13, "asymmetry": 0.93, "Vzz_axis": "along b", "isotope": "115In", "quadrupole_coupling_size_MHz": 2.44, "highest_NQR_line_MHz": 0.377}, "In2": {"Vzz_1e21_V_per_m2": -0.04, "asymmetry": 0.08, "Vzz_axis": "along c", "isotope": "115In", "quadrupole_coupling_size_MHz": 0.751, "highest_NQR_line_MHz": 0.125}, "Sn": {"Vzz_1e21_V_per_m2": -0.16, "asymmetry": 0.83}}}, "structure": {"cell": {"a": 5.28, "b": 5.276, "c": 10.556}, "sites": [["Ti", "2i", 0.2497, 0, 0], ["Ti", "2j", 0.2502, 0, 0.5], ["Ti", "2r", 0, 0.5, 0.1248], ["Ti", "2r", 0, 0.5, 0.3752], ["Ti", "4v", 0.5, 0.25, 0.2501], ["In", "1f", 0.5, 0.5, 0], ["In", "2q", 0, 0, 0.2504], ["Sn", "1h", 0.5, 0.5, 0.5]], "relaxed_in": "r²SCAN", "starting_structure": "a calculated one from the Alexandria database"}, "ground_state": {"method": "r²SCAN", "program": "dft", "energy_above_hull_meV_per_atom": 14, "magnetic_order": "ferromagnetic", "kind_of_order_is_decided_in_this_method": false}, "notes_on_the_results": {"notes": ["At In1, a coarser mesh of k-points changes the gradient by 8%.", "At In2, a coarser mesh of k-points changes the gradient by 24%.", "By Löwdin's projections, In1's p orbital along the axis of Vzz holds 1.02 electrons, and the two across it 1.02 each on average; In2's p orbital along the axis of Vzz holds 1.02 electrons, and the two across it 1.02 each on average. These counts move charge from anions to cations, so they compare only between sites with like neighbours, and to about 0.03 electron. In our tests an imbalance of under 0.2 electron followed the gradient poorly.", "At Ti1, Ti2, Ti3, Ti4, Ti5 and Sn, a coarser mesh of k-points may change the gradient by up to a quarter, or by 0.04 × 10²¹ V/m² where it is small.", "Where the asymmetry is near 1, Vzz's sign and axis say little.", "The remaining notes are on the crystal's structure and ground state.", "The magnetic order is undecided, since the lowest states are too close to rank with confidence."]}, "run_times": {"this_property": ["r²SCAN single point with electric field gradients, 4 runs (16 atoms, spin-polarised): from 53 s (294 k-points) to 2.7 min (648 k-points) on 16 vCPUs (AMD EPYC), summing to 6.4 min.", "r²SCAN single point, 2 runs (16 atoms, 300 k-points, spin-polarised): 72 s to 1.7 min each on 16 vCPUs (AMD EPYC).", "Together these used 2.5 vCPU-hours."]}}